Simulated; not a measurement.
{"formula": "Zn6Ga", "space_group": "R-3", "property": "orbital make-up of the electronic states", "method": {"name": "r²SCAN, with Löwdin's projections of the states", "program": "our DFT code", "known_error": "In our tests on 61 crystals, our DFT code and VASP agreed within 0.05 eV on a centre and 1 point on a share nine times in ten, but another choice of orbitals often changes a share by 10 to 60% of itself, and typically moves a centre by 0.1 eV, or by 0.3 for an early metal's d and 0.7 for a metal's p."}, "notes": ["Our DFT code projects the states on free atoms' orbitals, made orthogonal by Löwdin's method, and our own script averages over energy, so counts and shares are approximate.", "A shell's centre is the mean energy of the middle 80% of its filled states, over all its element's atoms, and its marks are the means around their 10% and 90% points. Its count includes its share of the bonds, so a formally empty shell has one too.", "In our tests against measurement (in arXiv:1505.05245 and arXiv:2007.11150), r²SCAN put the d states of Zn and Cd 1.6 to 3.2 eV too high.", "Energies are from the Fermi level, and states are counted down to −17 eV. A shell may have gaps between its marks, so its centre is a mean and needn't be a level. Weight in a distant band can pull a mark far out, and the centre too.", "Densities of states are of both spins, and are converged to about 5%, except beside narrow peaks and in dips. Those at the Fermi level are averaged over about 0.1 eV, so beside a steep edge they take in its tail."], "caution": "Some of these results are doubtful; see the notes after them.", "values": {"filled_shells": {"Zn 3d": {"electrons_per_atom": 10.0, "centre_eV": -7.84, "lower_mark_eV": -8.5, "upper_mark_eV": -7.3}, "Ga 4s": {"electrons_per_atom": 1.7, "centre_eV": -6.08, "lower_mark_eV": -9.9, "upper_mark_eV": -1.7}, "Ga 4p": {"electrons_per_atom": 3.0, "centre_eV": -3.92, "lower_mark_eV": -8.4, "upper_mark_eV": -0.8}}, "states_at_the_fermi_level_per_eV_per_atom": 0.23, "mean_states_per_eV_per_atom_in_ranges_from_the_fermi_level": {"−1.5 to 0 eV": 0.27, "−0.3 to 0 eV": 0.23, "0 to 0.3 eV": 0.27, "0 to 1.5 eV": 0.29}, "shares_at_the_fermi_level_percent": {"Ga 4p": 23, "Ga 4s": 6, "Zn 3d": 2, "the rest": 69}, "states_at_the_fermi_level_per_eV_per_atom_of_its_element": {"Zn 3d": 0.006, "Ga 4s": 0.095, "Ga 4p": 0.37}}, "structure": {"cell": {"a": 11.11, "c": 3.104}, "sites": [["Zn", "18f", 0.0446, 0.2402, 0.4168], ["Ga", "3a", 0, 0, 0]], "relaxed_in": "r²SCAN", "starting_structure": "a calculated one from the Alexandria database"}, "ground_state": {"method": "r²SCAN", "program": "our DFT code", "energy_above_hull_meV_per_atom": 99, "magnetic_order": "none"}, "notes_on_the_results": {"notes": ["Within 1.5 eV of the Fermi level the density of states, per eV and atom and averaged over about 0.1 eV, is highest (0.37) at +1.35 eV. Within 1.5 eV of the Fermi level it is lowest (0.23) at +0.95 eV.", "The rest of the states lies in shells that aren't named, such as most elements' outer s, or in no orbital, as between the atoms. At the Fermi level it is so large that the named shells are a poor description. Most metals' empty p shells aren't projected on, so their neighbours' counts and shares take in part of that weight."]}, "run_times": {"this_property": ["Our DFT code, r²SCAN single point with density of states (7 atoms, 12×12×12 k-mesh, 22×22×22 k-mesh for the density of states): 55 s on 16 vCPUs (AMD EPYC)."]}}